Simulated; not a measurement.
{"series": "Loss of nPr from Se(nPr)Z as a radical, in the gas", "what_changes": "the ligand Z, which stays", "about": "These values are gathered from the members' own records, and the series may have further members that aren't given here. A pair of members is compared in the methods that have both. The methods disagree on it if two put it in opposite orders, each by more than any stated margin, and it's otherwise too close to tell if one is within that margin. Signs are counted likewise. A percentage is null where the mean size is within the margin. Agreement between methods doesn't show that they're right.", "quantities": [{"quantity": "the reaction's enthalpy at 298 K, in kJ/mol", "methods_and_checks": ["Single points, in Gaussian bases, on PBE0-D3(BJ) structures, with shared vibrational and spin–orbit terms. CCSD(T) is in a triple-zeta basis, with MP2's correction to quadruple zeta. A member may never have been made. The check that follows covers only the members that are marked as within it. On 36 measured main-group bond enthalpies (nearly all to H, halogens or alkyls, and none of them to Ga or In), ωB97M-V is off by a mean of 10 kJ/mol (3.1%), and passes the marks that were set beforehand."], "members": [{"member": "SeH(nPr) (Z = H)", "note": "It's within the check.", "ωB97M-V": 258.0, "PBE0-D3(BJ)": 258.6, "r²SCAN-D4": 243.9, "ωB97M(2)": 269.4, "CCSD(T)": 264.2}, {"member": "SeMe(nPr) (Z = Me)", "note": "It's within the check.", "ωB97M-V": 252.8, "PBE0-D3(BJ)": 251.8, "r²SCAN-D4": 236.1, "ωB97M(2)": 264.2, "CCSD(T)": 260.0}, {"member": "Se(nPr)2 (Z = nPr, propyl)", "note": "It's within the check.", "ωB97M-V": 263.2, "PBE0-D3(BJ)": 260.9, "r²SCAN-D4": 245.9, "ωB97M(2)": 275.0, "CCSD(T)": 270.8}, {"member": "Se(nPr)Cl (Z = Cl)", "note": "It's within the check.", "ωB97M-V": 255.9, "PBE0-D3(BJ)": 253.9, "r²SCAN-D4": 238.0, "ωB97M(2)": 266.2, "CCSD(T)": 261.9}], "agreement": {"margin": 4.0, "all methods": {"on_each_member's_sign": {"agree": 4, "disagree": 0}, "on_each_pair's_order": {"agree": 3, "disagree": 0, "too_close_to_tell": 3}}, "PBE0-D3(BJ) against ωB97M-V": {"on_each_member's_sign": {"agree": 4, "disagree": 0}, "on_each_pair's_order": {"agree": 3, "disagree": 0, "too_close_to_tell": 3}, "mean_difference": -1.17, "mean_absolute_difference_as_percent_of_the_mean_size": 0.6, "mean_absolute_difference_in_changes_between_members_as_percent_of_their_mean_size": 29.1}, "r²SCAN-D4 against ωB97M-V": {"on_each_member's_sign": {"agree": 4, "disagree": 0}, "on_each_pair's_order": {"agree": 3, "disagree": 0, "too_close_to_tell": 3}, "mean_difference": -16.5, "mean_absolute_difference_as_percent_of_the_mean_size": 6.4, "mean_absolute_difference_in_changes_between_members_as_percent_of_their_mean_size": 36.0}, "ωB97M(2) against ωB97M-V": {"on_each_member's_sign": {"agree": 4, "disagree": 0}, "on_each_pair's_order": {"agree": 4, "disagree": 0, "too_close_to_tell": 2}, "mean_difference": 11.2, "mean_absolute_difference_as_percent_of_the_mean_size": 4.4, "mean_absolute_difference_in_changes_between_members_as_percent_of_their_mean_size": 13.5}, "CCSD(T) against ωB97M-V": {"on_each_member's_sign": {"agree": 4, "disagree": 0}, "on_each_pair's_order": {"agree": 4, "disagree": 0, "too_close_to_tell": 2}, "mean_difference": 6.75, "mean_absolute_difference_as_percent_of_the_mean_size": 2.6, "mean_absolute_difference_in_changes_between_members_as_percent_of_their_mean_size": 17.4}}}, {"quantity": "the length of the bond that breaks, in Å", "methods_and_checks": ["Relaxed in PBE0-D3(BJ), in the DFT code. On 33 measured gas-phase bond lengths, PBE0-D3(BJ) is off by a mean of 0.009 Å (0.5%), and passes the marks that were set beforehand."], "members": [{"member": "SeH(nPr) (Z = H)", "PBE0-D3(BJ)": 1.955}, {"member": "SeMe(nPr) (Z = Me)", "PBE0-D3(BJ)": 1.953}, {"member": "Se(nPr)2 (Z = nPr, propyl)", "PBE0-D3(BJ)": 1.95}, {"member": "Se(nPr)Cl (Z = Cl)", "PBE0-D3(BJ)": 1.946}]}]}